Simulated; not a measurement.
{"formula": "Ba6N3IBr2", "space_group": "P-3m1", "property": "refractive index and optical absorption", "method": {"name": "r²SCAN+rVV10 by independent particles, moved to HSE06's gap, without excitons, local fields, phonons or spin–orbit coupling", "program": "dft", "known_error": "In our tests on 54 crystals with direct gaps over 1.2 eV, it missed the refractive index measured below the gap by 3% on average, while Abbe numbers were about a quarter too high, and absorption near the edge was often only half the measured."}, "notes": ["If p, d or f levels of I form a band edge, spin–orbit coupling mixes them, which can brighten a weak or forbidden transition, though not one that parity forbids, and can shrink the spread between polarisations.", "The onsets share the error of HSE06's gap. In our tests on 150 semiconductors to which it gave 1 to 4 eV, HSE06 missed the measured gap by 0.3 eV on average, and was up to about 1 eV too narrow in ionic ones.", "The remaining notes are on the crystal's structure and ground state.", "The gap in r²SCAN+rVV10 is typically 20 to 30% too narrow, by our tests."], "caution": "Some of these results are doubtful; see the notes after them.", "values": {"refractive_index_at_long_wavelengths": 2.24, "electronic_permittivity": 5.02, "refractive_index_at_589_nm": 2.43, "refractive_index_at_589_nm_by_polarisation": {"across c": 2.42, "along c": 2.44}, "birefringence_at_long_wavelengths": 0.003, "birefringence_at_589_nm": 0.016, "abbe_number": null, "onset_of_direct_absorption_at_1_per_μm_eV": 2.43, "onset_above_band_gap_eV": 0.52, "onset_of_direct_absorption_at_10_per_μm_eV": 2.96, "direct_absorption_at_589_nm_per_μm": 0.18, "efficiency_of_an_ideal_solar_cell_0.5_μm_thick_by_direct_absorption_percent": 12.8}, "structure": {"cell": {"a": 4.133, "c": 24.019}, "sites": [["Ba", "2c", 0, 0, 0.2658], ["Ba", "2d", "1/3", "2/3", 0.0606], ["Ba", "2d", "1/3", "2/3", 0.6131], ["N", "1a", 0, 0, 0], ["N", "2d", "1/3", "2/3", 0.3263], ["I", "1b", 0, 0, 0.5], ["Br", "2d", "1/3", "2/3", 0.8368]], "relaxed_in": "r²SCAN+rVV10", "starting_structure": "a guess, made by putting other elements into another crystal's structure, and relaxing or resizing it with learned potentials"}, "ground_state": {"method": "r²SCAN+rVV10", "program": "dft", "energy_above_hull_meV_per_atom": 1, "magnetic_order": "none"}, "notes_on_the_results": {"notes": ["Every transition is moved up by 0.68 eV, which makes the least direct gap 1.91 eV, as in HSE06. That is also its band gap.", "The transition across r²SCAN+rVV10's least direct gap, at M, is weak: its Kane energy 2|p|²/m is 0.01 eV, as a mean over polarisations. No transition at that point up to 3.0 eV higher has a mean Kane energy of 1 eV.", "Direct absorption that is under 1 per μm, but can still matter in a thick piece, begins at the least direct gap of 1.91 eV.", "Some polarisation reaches 1 per μm at 2.34 eV, and at 2.62 eV all of them do, a spread of 0.28 eV. By axis, it is first reached at 2.34 eV across c and 2.62 eV along c.", "Up to 9 eV, the mean ε₂, smoothed by 0.1 eV, has peaks of 3.2 at 3.5 eV, 5.7 at 4.8 eV and 5.4 at 7.5 eV.", "Light of 589 nm lies above the direct gap, so the index there is the real part of a complex one, which we haven't tested and which can change fast with the wavelength. The mean index rises by 0.2077 from 656 to 486 nm, for an Abbe number of 6.9, which doesn't count, since the crystal absorbs at or near those wavelengths.", "Sunlight (AM1.5G) offers 16.6 mA/cm² above the band gap of 1.91 eV, of which a film 500 nm thick on a mirror, with no reflection at its front, absorbs 8.7. With only the radiative loss of a perfect absorber with that gap, a film's efficiency would be 12.8%."]}, "run_times": {"this_property": ["HSE06 single point with band energies (12 atoms, 98 k-points, bands at 4 k-points): 90 s on 16 vCPUs (Intel Xeon).", "r²SCAN+rVV10 single point with independent-particle optics (12 atoms, 98 k-points, 146 bands, k·p interpolation between the k-points): 49 s on 4 vCPUs (AMD EPYC).", "r²SCAN+rVV10 single point with independent-particle optics (12 atoms, 98 k-points, 1 k-point for the optics, 50 empty bands): 28 s on 4 vCPUs (AMD EPYC).", "Together these used 29 vCPU-minutes."]}}